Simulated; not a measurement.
{"formula": "Hf", "space_group": "P6_3/mmc", "property": "the elastic constants, and the bulk, shear and Young's moduli, in a hybrid", "method": {"name": "small strains in a hybrid, starting from the crystal as relaxed in r²SCAN0", "program": "dft", "run_in": "r²SCAN0", "as_run": ["The DFT code strained the relaxed crystal in r²SCAN0. Its stresses are corrected for a coarse k-mesh by runs of r²SCAN. r²SCAN has next to no gap there, so that correction is rough. With unscreened exchange a metal's shear constants may be further off."], "in_general": "The crystal is strained slightly along each independent direction, in the hybrid that relaxed it and its own magnetic order. Each cell's atoms are relaxed on a coarse k-mesh, and r²SCAN's change of stress on a fine one corrects for that, except in a magnetic or correlated insulator, or where a strain nearly closes r²SCAN's gap. The moduli are Hill's means at 0 K. The DFT code relaxes the crystal and each strained cell's atoms, and gives the stresses. Our own scripts combine them and fit the constants."}, "caution": "Some of these results are doubtful; see the notes after them.", "values": {"bulk_modulus_in_GPa": 117, "shear_modulus_in_GPa": 81, "Young's_modulus_in_GPa": 198}, "structure": {"cell": {"a": 3.217, "c": 5.067}, "sites": [["Hf", "2c", "1/3", "2/3", 0.25]], "relaxed_in": "r²SCAN0", "starting_structure": "a measured one from the Crystallography Open Database"}, "notes_on_the_results": {"notes": ["The DFT code strained the relaxed crystal in r²SCAN0. Its stresses are corrected for a coarse k-mesh by runs of r²SCAN. r²SCAN has next to no gap there, so that correction is rough. With unscreened exchange a metal's shear constants may be further off.", "Elastic constants in GPa (atoms relaxed under strains of about 2%, x along a and y in the plane of a and b): C₁₁ = 220, C₁₂ = 67.8, C₁₃ = 58.4, C₃₃ = 248, C₄₄ = 82.3.", "A polycrystal, by Hill's mean: bulk modulus 117 GPa, shear modulus 81.5 GPa, Young's modulus 198 GPa, Poisson's ratio 0.22.", "With 1,764 k-points on the coarse mesh in place of 1,152, the bulk and shear moduli are 116 and 79.4 GPa, and single strains' stiffnesses move by up to 8%.", "Held at the hybrid's lattice and not its own, and with its atoms relaxed, r²SCAN gives a bulk modulus of 105 GPa and a shear modulus of 60.6 GPa."], "on_the_method": {"caveats": ["With 1,764 k-points on the coarse mesh in place of 1,152, the bulk and shear moduli are 116 and 79.4 GPa, and single strains' stiffnesses move by up to 8%."]}}, "run_times": {"this_calculation": ["r²SCAN relaxation in a fixed cell for the elastic constants, 5 runs (2 atoms, 10,000 k-points): from 6 s (1 step) to 72 s (3 steps) on 16 vCPUs, summing to 2.5 min.", "r²SCAN0 relaxation in a fixed cell for the elastic constants, 4 runs (2 atoms, 1,152 k-points): from 80 s (1 step) to 21 min (8 steps) on 16 vCPUs (AMD EPYC), summing to 37 min.", "r²SCAN single point for the elastic constants, 10 runs (2 atoms): from 2 s (1,764 k-points) to 17 s (10,000 k-points) on 4 vCPUs, summing to 77 s.", "r²SCAN single point for the elastic constants, 2 runs (2 atoms, 10,000 k-points): 10 to 24 s each on 16 vCPUs.", "r²SCAN0 single point for the elastic constants, 4 runs (2 atoms, 1,764 k-points): 90 s to 4.7 min each on 16 vCPUs, summing to 13 min.", "Together these used 14 vCPU-hours."]}}